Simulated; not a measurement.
{"material": "ZrIr₂ on H-terminated diamond(110)", "family": "contacts to diamond", "design": {"semiconductor": "diamond", "face": "(110)", "contact": "ZrIr2", "termination": "H"}, "name": "ZrIr₂ on H-terminated diamond(110)", "semiconductor": "diamond", "semiconductor_face": "(110)", "contact": "ZrIr2", "contact_structure": "relaxed from COD 1522490", "contact_space_group": "Fd-3m", "spin": "none, so any magnetic order is left out", "terminating_element": "H", "segregated_element": null, "method": "Periodic cells of alternating semiconductor and contact, each with two interfaces and its own orientation of the contact, which takes the strain. The learned potential PET-MAD chose each cell's endings and arrangement. Our DFT code then relaxed all but the semiconductor's middle in r²SCAN (PAW, 480 eV). A barrier joins r²SCAN's Fermi level to the bulk's HSE06 band edges through the electrostatic potential in that middle, with spin–orbit coupling in the valence edge. It and the interface energy are means of the cell's two interfaces. The interface energy is against the bulk semiconductor and the strained contact, whose strain energy is the learned potential's, at the chemical potentials given, which are in the middle of any range that is left free, and against the pure element for any added atoms. That with no reservoir has each cell at the potentials that favour it least, of those that the two crystals allow. A relaxation has settled once its forces are under 0.12 eV/Å and the next step promises under 0.03 eV, or once they are under 0.35 eV/Å and two steps have gained under 0.03 eV.", "check_against_measurements": {"summary": "This method failed its comparison with measurements on such contacts. Against published hole barriers of 38 contacts on bare or terminated diamond, it was 0.62 eV off (root mean square), and 0.31 eV too high on average. The difference between two contacts or terminations was 0.66 eV off, which ties with the 0.67 eV of predicting none. Compounds and interface energies are unchecked. That comparison came before terminated faces were made to keep their order, and a rerun of most of those cases was no better. The calculated gap is 5.30 eV, against a measured 5.47 (as quoted by Baumann and Nemanich, Journal of Applied Physics 83, 2072, 1998). So these values are this method's, and aren't known to be a real contact's.", "properties": {}}, "notes": ["every interface is clean and at 0 K; the search lets the outer 3 to 4 Å of each crystal mix, which for a reactive metal can take up most or all of the contact, as that may be only 11 Å thick", "the search is short and can miss the lowest arrangement, and the barriers have no image lowering or band bending", "the k-mesh is shifted to leave out the zone's centre, so states at a band's very edge aren't sampled; a negative barrier means that the Fermi level lies in the band, and its size is rough", "VASP supplied the band edges' small steps from the k-mesh to the true extrema, and the spin–orbit shift", "each face has one terminating atom for each of its outer atoms, and the search favoured arrangements that keep that layer on it under the contact"], "caution": "Some of these results are doubtful; see the notes after them.", "electron_barrier_eV": 4.44, "hole_barrier_eV": 0.86, "hse06_band_gap_eV": 5.3, "interface_energy_J_per_m2": 1.45, "interface_energy_with_no_reservoir_J_per_m2": 1.8, "values_are": "means over the cells", "cells_without_a_result": 0, "barrier_standard_error_eV": 0.09, "barrier_standard_error_is": "from the difference between a cell's two interfaces", "chemical_potentials_against_the_elements_eV": {"C": 0.0, "Zr": -1.12, "Ir": -0.56}, "cells": [{"contact_face": "(100)", "contact_strains_percent": [2.3, -3.6], "area_angstrom2": 53.8, "formula": "C180H24Ir28Zr16", "electron_barrier_eV": 4.44, "hole_barrier_eV": 0.86, "interface_energy_J_per_m2": 1.44, "rough_electron_barriers_at_the_semiconductors_upper_and_lower_faces_from_the_field_in_its_middle_eV": [4.5, 4.38], "k_mesh": [6, 4, 1], "largest_force_eV_per_angstrom": 0.231, "relaxation_settled": true, "thickest_mixed_layer_angstrom": 0.0, "contact_atoms": 44, "contact_atoms_over_3.6_angstrom_from_the_semiconductors": 40, "structure_from_the_learned_potential": {"lattice_angstrom": [[5.035, 0.0, 0.0], [0.0, 10.682, 0.0], [-1.88, 0.171, 36.485]], "species": ["Ir", "Ir", "Ir", "Ir", "Zr", "Zr", "Ir", "Ir", "Ir", "Ir", "Zr", "Zr", "H", "H", "H", "H", "H", "H", "H", "H", "H", "H", "H", "H", "C", "C", "C", "C", "C", "C", "C", "C", "C", "C", "C", "C", "C", "C", "C", "C", "C", "C", "C", "C", "C", "C", "C", "C", "C", "C", "C", "C", "C", "C", "C", "C", "C", "C", "C", "C", "C", "C", "C", "C", "C", "C", "C", "C", "C", "C", "C", "C", "C", "C", "C", "C", "C", "C", "C", "C", "C", "C", "C", "C", "C", "C", "C", "C", "C", "C", "C", "C", "C", "C", "C", "C", "C", "C", "C", "C", "C", "C", "C", "C", "C", "C", "C", "C", "C", "C", "C", "C", "C", "C", "C", "C", "C", "C", "C", "C", "C", "C", "C", "C", "C", "C", "C", "C", "C", "C", "C", "C", "C", "C", "C", "C", "C", "C", "C", "C", "C", "C", "C", "C", "C", "C", "C", "C", "C", "C", "C", "C", "C", "C", "C", "C", "C", "C", "C", "C", "C", "C", "C", "C", "C", "C", "C", "C", "C", "C", "C", "C", "C", "C", "C", "C", "C", "C", "C", "C", "C", "C", "C", "C", "C", "C", "C", "C", "C", "C", "C", "C", "C", "C", "C", "C", "C", "C", "C", "C", "C", "C", "C", "C", "H", "H", "H", "H", "H", "H", "H", "H", "H", "H", "H", "H", "Zr", "Zr", "Ir", "Ir", "Ir", "Ir", "Zr", "Zr", "Ir", "Ir", "Ir", "Ir", "Zr", "Zr", "Ir", "Ir", "Ir", "Ir", "Zr", "Zr", "Ir", "Ir", "Ir", "Ir", "Zr", "Zr", "Ir", "Ir", "Ir", "Ir", "Zr", "Zr"], "cartesian_positions_angstrom": [[5.004, 7.417, -13.94], [4.917, 2.105, -13.887], [2.39, 1.491, -13.765], [2.469, 6.941, -13.609], [3.556, 4.472, -13.03], [3.553, 9.749, -13.037], [0.815, 0.259, -12.079], [0.803, 5.6, -12.052], [1.307, 3.155, -11.958], [1.142, 8.481, -11.861], [3.719, 1.802, -11.415], [3.802, 7.164, -11.29], [0.008, 10.125, -9.083], [2.501, 10.117, -9.078], [1.253, 8.582, -9.086], [1.26, 1.467, -9.075], [1.259, 5.001, -9.086], [0.027, 3.0, -9.081], [3.794, 5.015, -9.073], [2.496, 2.995, -9.072], [0.047, 6.524, -9.061], [2.479, 6.518, -9.066], [3.787, 1.505, -9.041], [3.78, 8.617, -9.068], [2.512, 0.022, -8.152], [0.004, 0.022, -8.153], [1.259, 7.999, -8.155], [2.515, 7.145, -8.152], [3.781, 7.988, -8.156], [1.26, 0.88, -8.15], [3.782, 4.426, -8.148], [0.008, 7.143, -8.146], [0.005, 3.579, -8.146], [1.262, 4.43, -8.151], [2.521, 3.58, -8.141], [3.776, 0.863, -8.134], [0.002, 9.791, -6.922], [2.519, 9.789, -6.923], [1.26, 1.783, -6.918], [1.26, 8.905, -6.923], [3.778, 8.904, -6.924], [2.522, 6.224, -6.923], [3.779, 1.784, -6.917], [3.78, 5.34, -6.923], [1.263, 5.341, -6.923], [0.004, 6.224, -6.921], [2.519, 2.668, -6.916], [0.002, 2.669, -6.919], [1.26, 0.892, -5.658], [2.519, 10.681, -5.662], [0.0, 10.682, -5.661], [3.774, 8.013, -5.663], [1.26, 8.012, -5.665], [3.777, 0.891, -5.66], [2.518, 7.119, -5.664], [0.003, 3.558, -5.658], [2.517, 3.56, -5.658], [-0.002, 7.121, -5.664], [1.26, 4.452, -5.661], [3.779, 4.448, -5.662], [2.517, 9.792, -4.405], [1.261, 1.781, -4.402], [3.776, 8.904, -4.404], [5.037, 9.792, -4.405], [0.002, 2.668, -4.402], [2.52, 2.668, -4.402], [2.519, 6.229, -4.405], [3.779, 1.781, -4.403], [1.26, 8.901, -4.406], [5.036, 6.231, -4.405], [3.778, 5.341, -4.406], [1.259, 5.342, -4.405], [0.0, 7.121, -3.147], [3.777, 4.451, -3.147], [0.0, 0.0, -3.147], [3.777, 8.011, -3.147], [0.0, 3.561, -3.147], [3.777, 0.89, -3.147], [2.518, 7.121, -3.147], [1.259, 4.451, -3.147], [2.518, 0.0, -3.147], [1.259, 8.011, -3.147], [2.518, 3.561, -3.147], [1.259, 0.89, -3.147], [1.259, 8.902, -1.888], [0.0, 6.231, -1.888], [1.259, 1.78, -1.888], [0.0, 9.792, -1.888], [1.259, 5.341, -1.888], [0.0, 2.67, -1.888], [3.777, 8.902, -1.888], [2.518, 6.231, -1.888], [3.777, 1.78, -1.888], [2.518, 9.792, -1.888], [3.777, 5.341, -1.888], [2.518, 2.67, -1.888], [2.518, 0.0, -0.629], [1.259, 8.011, -0.629], [2.518, 3.561, -0.629], [1.259, 0.89, -0.629], [2.518, 7.121, -0.629], [1.259, 4.451, -0.629], [0.0, 0.0, -0.629], [3.777, 8.011, -0.629], [0.0, 3.561, -0.629], [3.777, 0.89, -0.629], [0.0, 7.121, -0.629], [3.777, 4.451, -0.629], [3.777, 1.78, 0.629], [2.518, 9.792, 0.629], [3.777, 5.341, 0.629], [2.518, 2.67, 0.629], [3.777, 8.902, 0.629], [2.518, 6.231, 0.629], [1.259, 1.78, 0.629], [0.0, 9.792, 0.629], [1.259, 5.341, 0.629], [0.0, 2.67, 0.629], [1.259, 8.902, 0.629], [0.0, 6.231, 0.629], [0.0, 3.561, 1.888], [3.777, 0.89, 1.888], [0.0, 7.121, 1.888], [3.777, 4.451, 1.888], [0.0, 0.0, 1.888], [3.777, 8.011, 1.888], [2.518, 3.561, 1.888], [1.259, 0.89, 1.888], [2.518, 7.121, 1.888], [1.259, 4.451, 1.888], [2.518, 0.0, 1.888], [1.259, 8.011, 1.888], [1.259, 5.341, 3.147], [0.0, 2.67, 3.147], [1.259, 8.902, 3.147], [0.0, 6.231, 3.147], [1.259, 1.78, 3.147], [0.0, 9.792, 3.147], [3.777, 5.341, 3.147], [2.518, 2.67, 3.147], [3.777, 8.902, 3.147], [2.518, 6.231, 3.147], [3.777, 1.78, 3.147], [2.518, 9.792, 3.147], [-0.0, 7.125, 4.406], [2.519, 3.558, 4.406], [2.518, 7.121, 4.405], [1.26, 0.892, 4.408], [3.776, 8.013, 4.408], [5.036, 0.001, 4.404], [1.261, 4.453, 4.407], [5.036, 3.562, 4.403], [2.518, -0.001, 4.407], [3.776, 0.891, 4.407], [3.776, 4.452, 4.406], [1.26, 8.012, 4.404], [2.518, 6.235, 5.666], [0.0, 6.232, 5.66], [2.516, 2.673, 5.666], [1.259, 5.344, 5.664], [3.779, 8.905, 5.664], [3.776, 1.783, 5.664], [1.257, 1.782, 5.667], [3.777, 5.344, 5.662], [0.002, 9.795, 5.664], [-0.0, 2.676, 5.662], [2.517, 9.791, 5.664], [1.258, 8.9, 5.663], [2.514, 7.126, 6.921], [1.259, 4.458, 6.922], [5.032, 7.123, 6.918], [3.778, 4.454, 6.92], [3.776, 0.894, 6.921], [1.258, 0.896, 6.927], [0.002, 3.565, 6.918], [2.517, 3.566, 6.922], [3.773, 8.014, 6.922], [1.255, 8.015, 6.923], [2.517, 10.684, 6.918], [-0.0, 10.686, 6.92], [2.517, 6.234, 8.178], [1.258, 5.351, 8.181], [2.523, 2.673, 8.181], [5.031, 6.231, 8.179], [3.781, 1.79, 8.176], [0.005, 2.673, 8.176], [1.265, 1.792, 8.182], [3.772, 5.347, 8.178], [1.257, 8.91, 8.18], [3.776, 8.91, 8.181], [-0.001, 9.794, 8.18], [2.515, 9.792, 8.179], [3.777, 0.866, 9.393], [0.004, 3.59, 9.399], [1.265, 4.443, 9.412], [3.774, 4.436, 9.407], [2.517, 3.587, 9.404], [1.262, 0.882, 9.408], [2.51, 7.143, 9.412], [0.002, 7.148, 9.407], [0.007, 0.026, 9.411], [3.772, 7.993, 9.414], [1.258, 8.003, 9.412], [2.515, 0.022, 9.409], [3.754, 1.488, 10.31], [0.03, 2.995, 10.328], [0.036, 6.516, 10.317], [3.759, 8.62, 10.327], [3.768, 5.027, 10.328], [2.484, 6.549, 10.337], [1.28, 5.022, 10.341], [1.275, 1.466, 10.336], [2.509, 2.999, 10.332], [0.017, 10.117, 10.333], [1.27, 8.594, 10.338], [2.507, 10.128, 10.34], [4.236, 7.349, 12.661], [4.242, 1.989, 12.711], [1.89, 5.95, 13.242], [1.898, 0.602, 13.289], [1.384, 8.846, 13.322], [1.401, 3.505, 13.343], [4.146, 4.694, 14.34], [4.155, 10.011, 14.351], [2.916, 7.639, 15.086], [2.928, 2.31, 15.114], [0.413, 7.032, 15.12], [0.422, 1.701, 15.153], [1.637, 9.993, 16.204], [1.626, 4.641, 16.2], [4.418, 8.663, 17.0], [4.413, 3.321, 17.041], [3.902, 5.999, 16.999], [3.911, 0.662, 17.022], [1.644, 7.312, 17.94], [1.653, 1.979, 17.963], [0.337, 4.994, 18.935], [0.349, 10.298, 18.93], [2.856, 4.374, 18.884], [2.864, 9.67, 18.861], [4.172, 7.391, 19.854], [4.176, 2.04, 19.836], [1.859, 5.995, 20.824], [1.926, 0.665, 20.752], [1.399, 3.325, 20.793], [1.419, 8.662, 20.804], [4.171, 4.715, 21.607], [4.186, 10.049, 21.586]]}, "structure_relaxed_in_r2scan": {"lattice_angstrom": [[5.035, 0.0, 0.0], [0.0, 10.682, 0.0], [-1.827, 0.153, 36.514]], "species": ["Ir", "Ir", "Ir", "Ir", "Zr", "Zr", "Ir", "Ir", "Ir", "Ir", "Zr", "Zr", "H", "H", "H", "H", "H", "H", "H", "H", "H", "H", "H", "H", "C", "C", "C", "C", "C", "C", "C", "C", "C", "C", "C", "C", "C", "C", "C", "C", "C", "C", "C", "C", "C", "C", "C", "C", "C", "C", "C", "C", "C", "C", "C", "C", "C", "C", "C", "C", "C", "C", "C", "C", "C", "C", "C", "C", "C", "C", "C", "C", "C", "C", "C", "C", "C", "C", "C", "C", "C", "C", "C", "C", "C", "C", "C", "C", "C", "C", "C", "C", "C", "C", "C", "C", "C", "C", "C", "C", "C", "C", "C", "C", "C", "C", "C", "C", "C", "C", "C", "C", "C", "C", "C", "C", "C", "C", "C", "C", "C", "C", "C", "C", "C", "C", "C", "C", "C", "C", "C", "C", "C", "C", "C", "C", "C", "C", "C", "C", "C", "C", "C", "C", "C", "C", "C", "C", "C", "C", "C", "C", "C", "C", "C", "C", "C", "C", "C", "C", "C", "C", "C", "C", "C", "C", "C", "C", "C", "C", "C", "C", "C", "C", "C", "C", "C", "C", "C", "C", "C", "C", "C", "C", "C", "C", "C", "C", "C", "C", "C", "C", "C", "C", "C", "C", "C", "C", "C", "C", "C", "C", "C", "C", "H", "H", "H", "H", "H", "H", "H", "H", "H", "H", "H", "H", "Zr", "Zr", "Ir", "Ir", "Ir", "Ir", "Zr", "Zr", "Ir", "Ir", "Ir", "Ir", "Zr", "Zr", "Ir", "Ir", "Ir", "Ir", "Zr", "Zr", "Ir", "Ir", "Ir", "Ir", "Zr", "Zr", "Ir", "Ir", "Ir", "Ir", "Zr", "Zr"], "cartesian_positions_angstrom": [[5.079, 7.413, -14.112], [4.872, 2.137, -13.968], [2.35, 1.543, -13.809], [2.563, 7.055, -13.528], [3.546, 4.506, -13.072], [3.534, 9.754, -13.11], [0.735, 0.376, -12.115], [0.795, 5.721, -12.094], [1.232, 3.245, -12.071], [0.981, 8.573, -11.985], [3.588, 1.806, -11.46], [3.823, 7.207, -11.224], [0.008, 10.119, -9.089], [2.5, 10.115, -9.095], [1.242, 8.579, -9.095], [1.241, 1.449, -9.096], [1.251, 4.995, -9.106], [0.016, 3.01, -9.097], [3.778, 5.004, -9.096], [2.484, 3.008, -9.097], [0.033, 6.521, -9.077], [2.474, 6.525, -9.078], [3.782, 1.478, -9.068], [3.783, 8.637, -9.075], [2.507, 0.013, -8.169], [-0.002, 0.012, -8.16], [1.251, 8.004, -8.164], [2.506, 7.146, -8.163], [3.772, 7.997, -8.172], [1.251, 0.874, -8.165], [3.772, 4.432, -8.163], [-0.002, 7.142, -8.164], [-0.004, 3.58, -8.161], [1.254, 4.435, -8.167], [2.511, 3.583, -8.16], [3.772, 0.858, -8.152], [-0.004, 9.788, -6.928], [2.51, 9.79, -6.933], [1.257, 1.783, -6.933], [1.253, 8.905, -6.928], [3.771, 8.908, -6.931], [2.516, 6.23, -6.931], [3.772, 1.78, -6.93], [3.773, 5.343, -6.933], [1.254, 5.346, -6.937], [-0.006, 6.231, -6.931], [2.514, 2.669, -6.933], [-0.004, 2.667, -6.932], [1.253, 0.893, -5.67], [2.51, 10.679, -5.669], [-0.002, 10.678, -5.667], [3.773, 8.01, -5.67], [1.257, 8.013, -5.668], [3.772, 0.886, -5.665], [2.515, 7.122, -5.667], [-0.006, 3.56, -5.669], [2.517, 3.56, -5.669], [-0.002, 7.123, -5.669], [1.256, 4.453, -5.669], [3.773, 4.455, -5.667], [2.513, 9.793, -4.408], [1.255, 1.78, -4.408], [3.775, 8.903, -4.409], [5.034, 9.794, -4.406], [-0.004, 2.673, -4.408], [2.514, 2.672, -4.408], [2.519, 6.234, -4.408], [3.773, 1.78, -4.407], [1.255, 8.899, -4.406], [5.031, 6.234, -4.409], [3.774, 5.34, -4.406], [1.257, 5.344, -4.407], [0.0, 7.121, -3.147], [3.777, 4.451, -3.147], [0.0, 0.0, -3.147], [3.777, 8.011, -3.147], [0.0, 3.561, -3.147], [3.777, 0.89, -3.147], [2.518, 7.121, -3.147], [1.259, 4.451, -3.147], [2.518, 0.0, -3.147], [1.259, 8.011, -3.147], [2.518, 3.561, -3.147], [1.259, 0.89, -3.147], [1.259, 8.902, -1.888], [0.0, 6.231, -1.888], [1.259, 1.78, -1.888], [0.0, 9.792, -1.888], [1.259, 5.341, -1.888], [0.0, 2.67, -1.888], [3.777, 8.902, -1.888], [2.518, 6.231, -1.888], [3.777, 1.78, -1.888], [2.518, 9.792, -1.888], [3.777, 5.341, -1.888], [2.518, 2.67, -1.888], [2.518, 0.0, -0.629], [1.259, 8.011, -0.629], [2.518, 3.561, -0.629], [1.259, 0.89, -0.629], [2.518, 7.121, -0.629], [1.259, 4.451, -0.629], [0.0, 0.0, -0.629], [3.777, 8.011, -0.629], [0.0, 3.561, -0.629], [3.777, 0.89, -0.629], [0.0, 7.121, -0.629], [3.777, 4.451, -0.629], [3.777, 1.78, 0.629], [2.518, 9.792, 0.629], [3.777, 5.341, 0.629], [2.518, 2.67, 0.629], [3.777, 8.902, 0.629], [2.518, 6.231, 0.629], [1.259, 1.78, 0.629], [0.0, 9.792, 0.629], [1.259, 5.341, 0.629], [0.0, 2.67, 0.629], [1.259, 8.902, 0.629], [0.0, 6.231, 0.629], [0.0, 3.561, 1.888], [3.777, 0.89, 1.888], [0.0, 7.121, 1.888], [3.777, 4.451, 1.888], [0.0, 0.0, 1.888], [3.777, 8.011, 1.888], [2.518, 3.561, 1.888], [1.259, 0.89, 1.888], [2.518, 7.121, 1.888], [1.259, 4.451, 1.888], [2.518, 0.0, 1.888], [1.259, 8.011, 1.888], [1.259, 5.341, 3.147], [0.0, 2.67, 3.147], [1.259, 8.902, 3.147], [0.0, 6.231, 3.147], [1.259, 1.78, 3.147], [0.0, 9.792, 3.147], [3.777, 5.341, 3.147], [2.518, 2.67, 3.147], [3.777, 8.902, 3.147], [2.518, 6.231, 3.147], [3.777, 1.78, 3.147], [2.518, 9.792, 3.147], [0.0, 7.119, 4.405], [2.517, 3.561, 4.405], [2.516, 7.12, 4.407], [1.258, 0.89, 4.407], [3.777, 8.01, 4.407], [5.034, -0.001, 4.407], [1.258, 4.449, 4.405], [5.034, 3.561, 4.407], [2.52, 0.001, 4.406], [3.778, 0.893, 4.407], [3.775, 4.451, 4.406], [1.257, 8.012, 4.406], [2.517, 6.227, 5.664], [0.0, 6.233, 5.667], [2.519, 2.674, 5.667], [1.257, 5.337, 5.666], [3.775, 8.901, 5.667], [3.777, 1.78, 5.668], [1.26, 1.782, 5.666], [3.778, 5.338, 5.667], [0.001, 9.79, 5.666], [-0.0, 2.673, 5.668], [2.517, 9.792, 5.664], [1.26, 8.9, 5.664], [2.518, 7.115, 6.926], [1.258, 4.449, 6.928], [5.034, 7.12, 6.927], [3.778, 4.454, 6.93], [3.778, 0.888, 6.925], [1.263, 0.889, 6.924], [-0.001, 3.557, 6.932], [2.52, 3.56, 6.928], [3.776, 8.01, 6.926], [1.259, 8.011, 6.923], [2.521, 10.677, 6.925], [0.003, 10.681, 6.924], [2.518, 6.226, 8.191], [1.259, 5.343, 8.191], [2.518, 2.664, 8.188], [5.04, 6.23, 8.189], [3.778, 1.78, 8.19], [0.002, 2.662, 8.194], [1.26, 1.778, 8.189], [3.78, 5.346, 8.192], [1.258, 8.903, 8.185], [3.78, 8.904, 8.187], [0.001, 9.791, 8.187], [2.518, 9.784, 8.188], [3.774, 0.859, 9.41], [0.003, 3.584, 9.413], [1.262, 4.431, 9.419], [3.778, 4.427, 9.417], [2.518, 3.575, 9.415], [1.264, 0.87, 9.418], [2.517, 7.135, 9.422], [0.005, 7.142, 9.424], [0.003, 0.018, 9.42], [3.775, 7.991, 9.425], [1.264, 7.997, 9.42], [2.516, 0.006, 9.421], [3.756, 1.46, 10.338], [0.026, 3.005, 10.35], [0.031, 6.514, 10.336], [3.764, 8.617, 10.336], [3.775, 5.002, 10.345], [2.498, 6.538, 10.343], [1.261, 5.004, 10.35], [1.279, 1.452, 10.346], [2.496, 3.004, 10.351], [0.014, 10.12, 10.346], [1.271, 8.588, 10.343], [2.508, 10.11, 10.349], [4.209, 7.377, 12.642], [4.221, 2.032, 12.7], [1.878, 5.924, 13.293], [1.881, 0.588, 13.338], [1.4, 8.801, 13.309], [1.405, 3.455, 13.342], [4.166, 4.723, 14.346], [4.18, 10.048, 14.352], [2.968, 7.639, 15.052], [2.968, 2.311, 15.099], [0.459, 7.062, 15.15], [0.459, 1.738, 15.197], [1.654, 9.993, 16.149], [1.636, 4.637, 16.165], [4.397, 8.706, 16.983], [4.364, 3.357, 17.056], [3.931, 6.04, 17.003], [3.948, 0.706, 17.05], [1.636, 7.304, 17.925], [1.633, 1.972, 17.967], [0.326, 5.02, 18.923], [0.314, 10.303, 18.934], [2.846, 4.442, 18.886], [2.823, 9.697, 18.819], [4.167, 7.422, 19.776], [4.159, 2.097, 19.814], [1.779, 5.979, 20.859], [1.892, 0.65, 20.74], [1.419, 3.305, 20.726], [1.427, 8.626, 20.739], [4.185, 4.751, 21.623], [4.185, 10.09, 21.562]]}}, {"contact_face": "(100)", "contact_strains_percent": [2.3, -3.6], "area_angstrom2": 53.8, "formula": "C168H24Ir24Zr14", "electron_barrier_eV": 4.35, "hole_barrier_eV": 0.94, "interface_energy_J_per_m2": 1.4, "k_mesh": [4, 4, 1], "largest_force_eV_per_angstrom": 0.293, "relaxation_settled": true, "thickest_mixed_layer_angstrom": 0.0, "contact_atoms": 38, "contact_atoms_over_3.6_angstrom_from_the_semiconductors": 34, "structure_from_the_learned_potential": {"lattice_angstrom": [[0.0, 7.121, 0.0], [-7.553, 0.0, 0.0], [3.106, -1.782, 33.321]], "species": ["Ir", "Ir", "Ir", "Ir", "Zr", "Zr", "Ir", "Ir", "Ir", "Ir", "Zr", "Zr", "H", "H", "H", "H", "H", "H", "H", "H", "H", "H", "H", "H", "C", "C", "C", "C", "C", "C", "C", "C", "C", "C", "C", "C", "C", "C", "C", "C", "C", "C", "C", "C", "C", "C", "C", "C", "C", "C", "C", "C", "C", "C", "C", "C", "C", "C", "C", "C", "C", "C", "C", "C", "C", "C", "C", "C", "C", "C", "C", "C", "C", "C", "C", "C", "C", "C", "C", "C", "C", "C", "C", "C", "C", "C", "C", "C", "C", "C", "C", "C", "C", "C", "C", "C", "C", "C", "C", "C", "C", "C", "C", "C", "C", "C", "C", "C", "C", "C", "C", "C", "C", "C", "C", "C", "C", "C", "C", "C", "C", "C", "C", "C", "C", "C", "C", "C", "C", "C", "C", "C", "C", "C", "C", "C", "C", "C", "C", "C", "C", "C", "C", "C", "C", "C", "C", "C", "C", "C", "C", "C", "C", "C", "C", "C", "C", "C", "C", "C", "C", "C", "C", "C", "C", "C", "C", "C", "C", "C", "C", "C", "C", "C", "C", "C", "C", "C", "C", "C", "C", "C", "C", "C", "C", "C", "C", "C", "C", "C", "C", "C", "H", "H", "H", "H", "H", "H", "H", "H", "H", "H", "H", "H", "Zr", "Zr", "Ir", "Ir", "Ir", "Ir", "Zr", "Zr", "Ir", "Ir", "Ir", "Ir", "Zr", "Zr", "Ir", "Ir", "Ir", "Ir", "Zr", "Zr", "Ir", "Ir", "Ir", "Ir", "Zr", "Zr"], "cartesian_positions_angstrom": [[-4.175, 3.272, -12.856], [-0.389, 6.816, -12.675], [-2.493, 1.266, -12.475], [-6.126, 4.926, -12.206], [-4.941, 0.358, -11.76], [-1.245, 4.028, -11.772], [-3.888, 4.71, -10.717], [-0.454, 1.601, -10.78], [-5.807, 2.693, -10.81], [-2.168, 6.488, -10.668], [-7.224, 6.21, -10.072], [-3.161, 2.213, -10.022], [-2.508, 6.789, -7.823], [-3.766, 4.786, -7.83], [-6.291, 1.229, -7.823], [-1.267, 4.775, -7.818], [-6.262, 4.743, -7.817], [-5.04, 3.246, -7.82], [-1.249, 1.201, -7.819], [-7.55, 3.229, -7.825], [-5.013, 6.804, -7.82], [-2.495, 3.287, -7.801], [-3.795, 1.159, -7.798], [-0.024, 6.877, -7.78], [-6.285, 5.364, -6.903], [-1.26, 5.362, -6.893], [-2.512, 2.649, -6.893], [-6.294, 1.802, -6.89], [-1.254, 1.796, -6.896], [-3.77, 5.36, -6.896], [-3.778, 1.802, -6.892], [-5.037, 2.656, -6.896], [-2.516, 6.212, -6.89], [-7.55, 6.21, -6.89], [-7.553, 2.651, -6.896], [-5.026, 6.215, -6.894], [-2.517, 3.566, -5.662], [-7.55, 3.563, -5.666], [-5.034, 3.564, -5.664], [-6.293, 4.447, -5.668], [-2.514, 0.003, -5.664], [-1.256, 4.445, -5.666], [-5.034, 0.008, -5.666], [-3.777, 4.447, -5.668], [-7.551, 0.008, -5.663], [-6.292, 0.888, -5.664], [-3.772, 0.886, -5.662], [-1.26, 0.888, -5.662], [-2.515, 2.67, -4.404], [0.0, 2.671, -4.405], [-2.517, 6.231, -4.404], [-5.036, 2.671, -4.404], [-5.033, 6.233, -4.406], [-7.552, 6.232, -4.405], [-6.292, 5.342, -4.405], [-1.257, 1.78, -4.402], [-3.774, 1.782, -4.403], [-3.775, 5.34, -4.406], [-1.257, 5.34, -4.406], [-6.294, 1.781, -4.405], [0.0, 0.0, -3.147], [-1.259, 4.451, -3.147], [0.0, 3.561, -3.147], [-1.259, 0.89, -3.147], [-5.036, 0.0, -3.147], [-6.294, 4.451, -3.147], [-5.036, 3.561, -3.147], [-6.294, 0.89, -3.147], [-2.518, 0.0, -3.147], [-3.777, 4.451, -3.147], [-2.518, 3.561, -3.147], [-3.777, 0.89, -3.147], [-6.294, 1.78, -1.888], [0.0, 6.231, -1.888], [-6.294, 5.341, -1.888], [0.0, 2.67, -1.888], [-3.777, 1.78, -1.888], [-5.036, 6.231, -1.888], [-3.777, 5.341, -1.888], [-5.036, 2.67, -1.888], [-1.259, 1.78, -1.888], [-2.518, 6.231, -1.888], [-1.259, 5.341, -1.888], [-2.518, 2.67, -1.888], [-5.036, 3.561, -0.629], [-6.294, 0.89, -0.629], [-5.036, 0.0, -0.629], [-6.294, 4.451, -0.629], [-2.518, 3.561, -0.629], [-3.777, 0.89, -0.629], [-2.518, 0.0, -0.629], [-3.777, 4.451, -0.629], [0.0, 3.561, -0.629], [-1.259, 0.89, -0.629], [0.0, 0.0, -0.629], [-1.259, 4.451, -0.629], [-3.777, 5.341, 0.629], [-5.036, 2.67, 0.629], [-3.777, 1.78, 0.629], [-5.036, 6.231, 0.629], [-1.259, 5.341, 0.629], [-2.518, 2.67, 0.629], [-1.259, 1.78, 0.629], [-2.518, 6.231, 0.629], [-6.294, 5.341, 0.629], [-7.553, 2.67, 0.629], [-6.294, 1.78, 0.629], [-7.553, 6.231, 0.629], [-2.518, 0.0, 1.888], [-3.777, 4.451, 1.888], [-2.518, 3.561, 1.888], [-3.777, 0.89, 1.888], [0.0, 0.0, 1.888], [-1.259, 4.451, 1.888], [0.0, 3.561, 1.888], [-1.259, 0.89, 1.888], [-5.036, 0.0, 1.888], [-6.294, 4.451, 1.888], [-5.036, 3.561, 1.888], [-6.294, 0.89, 1.888], [-1.259, 1.78, 3.147], [-2.518, 6.231, 3.147], [-1.259, 5.341, 3.147], [-2.518, 2.67, 3.147], [-6.294, 1.78, 3.147], [-7.553, 6.231, 3.147], [-6.294, 5.341, 3.147], [-7.553, 2.67, 3.147], [-3.777, 1.78, 3.147], [-5.036, 6.231, 3.147], [-3.777, 5.341, 3.147], [-5.036, 2.67, 3.147], [-6.293, 4.449, 4.403], [-6.297, 0.892, 4.404], [-1.26, 4.45, 4.404], [-3.781, 4.451, 4.406], [-5.036, 3.559, 4.404], [-2.52, 3.563, 4.404], [-7.554, 3.563, 4.402], [-3.779, 0.888, 4.403], [-5.04, -0.002, 4.408], [-2.517, 0.0, 4.404], [-1.258, 0.89, 4.404], [-7.554, -0.002, 4.405], [-3.782, 1.779, 5.663], [-6.297, 1.777, 5.666], [-1.259, 1.782, 5.661], [-6.298, 5.338, 5.664], [-3.776, 5.341, 5.667], [-7.553, 2.67, 5.658], [-2.517, 6.229, 5.661], [-7.557, 6.228, 5.662], [-5.041, 2.669, 5.661], [-1.261, 5.337, 5.664], [-5.038, 6.228, 5.665], [-2.521, 2.668, 5.659], [-3.778, 0.885, 6.921], [-6.298, 4.446, 6.922], [-3.778, 4.446, 6.922], [-1.262, 0.888, 6.919], [-6.298, 0.885, 6.924], [-1.257, 4.446, 6.922], [-2.52, 7.116, 6.922], [-5.038, 3.555, 6.923], [-7.555, 3.553, 6.92], [-7.557, 7.117, 6.92], [-2.518, 3.557, 6.917], [-5.037, 7.118, 6.924], [-3.774, 1.784, 8.177], [-7.557, 2.664, 8.18], [-6.295, 1.785, 8.179], [-5.034, 2.663, 8.183], [-2.516, 2.668, 8.178], [-1.262, 1.78, 8.178], [-6.296, 5.341, 8.182], [-5.037, 6.227, 8.185], [-7.554, 6.227, 8.181], [-1.258, 5.344, 8.178], [-2.52, 6.224, 8.182], [-3.78, 5.342, 8.18], [-6.296, 0.873, 9.406], [-5.033, 3.574, 9.412], [-1.256, 0.879, 9.411], [-7.555, 0.022, 9.405], [-7.552, 3.578, 9.413], [-3.778, 0.872, 9.408], [-5.039, 0.02, 9.416], [-2.517, 3.573, 9.412], [-6.289, 4.429, 9.414], [-1.261, 4.428, 9.405], [-2.513, 0.025, 9.408], [-3.774, 4.43, 9.41], [-3.782, 1.546, 10.295], [-0.013, 2.918, 10.311], [-6.272, 5.042, 10.328], [-2.494, 6.54, 10.327], [-1.248, 1.464, 10.34], [-6.295, 1.456, 10.332], [-1.271, 5.037, 10.323], [-5.039, 2.992, 10.34], [-5.049, 6.539, 10.337], [-7.553, 6.566, 10.336], [-3.777, 5.005, 10.34], [-2.512, 2.993, 10.342], [-7.498, 3.988, 12.579], [-3.436, 0.901, 12.631], [-0.944, 1.143, 13.242], [-2.644, 3.392, 13.336], [-4.86, 4.464, 13.375], [-6.799, 6.472, 13.303], [-1.868, 5.803, 14.325], [-5.717, 2.143, 14.344], [-4.537, 6.707, 14.76], [-0.616, 3.043, 15.05], [-2.734, 1.486, 15.241], [-6.468, 5.031, 15.436], [-7.521, 0.456, 16.17], [-3.817, 4.027, 16.095], [-4.916, 1.379, 16.8], [-1.196, 4.878, 16.824], [-3.057, 6.703, 17.106], [-6.741, 3.226, 17.298], [-1.93, 2.28, 17.914], [-5.617, 5.841, 17.97], [-4.489, 3.138, 18.771], [-0.817, 6.798, 18.596], [-2.646, 4.953, 19.093], [-6.349, 1.311, 19.068], [-7.596, 4.03, 19.707], [-3.729, 0.468, 19.796]]}, "structure_relaxed_in_r2scan": {"lattice_angstrom": [[0.0, 7.121, 0.0], [-7.553, 0.0, 0.0], [3.094, -1.733, 33.363]], "species": ["Ir", "Ir", "Ir", "Ir", "Zr", "Zr", "Ir", "Ir", "Ir", "Ir", "Zr", "Zr", "H", "H", "H", "H", "H", "H", "H", "H", "H", "H", "H", "H", "C", "C", "C", "C", "C", "C", "C", "C", "C", "C", "C", "C", "C", "C", "C", "C", "C", "C", "C", "C", "C", "C", "C", "C", "C", "C", "C", "C", "C", "C", "C", "C", "C", "C", "C", "C", "C", "C", "C", "C", "C", "C", "C", "C", "C", "C", "C", "C", "C", "C", "C", "C", "C", "C", "C", "C", "C", "C", "C", "C", "C", "C", "C", "C", "C", "C", "C", "C", "C", "C", "C", "C", "C", "C", "C", "C", "C", "C", "C", "C", "C", "C", "C", "C", "C", "C", "C", "C", "C", "C", "C", "C", "C", "C", "C", "C", "C", "C", "C", "C", "C", "C", "C", "C", "C", "C", "C", "C", "C", "C", "C", "C", "C", "C", "C", "C", "C", "C", "C", "C", "C", "C", "C", "C", "C", "C", "C", "C", "C", "C", "C", "C", "C", "C", "C", "C", "C", "C", "C", "C", "C", "C", "C", "C", "C", "C", "C", "C", "C", "C", "C", "C", "C", "C", "C", "C", "C", "C", "C", "C", "C", "C", "C", "C", "C", "C", "C", "C", "H", "H", "H", "H", "H", "H", "H", "H", "H", "H", "H", "H", "Zr", "Zr", "Ir", "Ir", "Ir", "Ir", "Zr", "Zr", "Ir", "Ir", "Ir", "Ir", "Zr", "Zr", "Ir", "Ir", "Ir", "Ir", "Zr", "Zr", "Ir", "Ir", "Ir", "Ir", "Zr", "Zr"], "cartesian_positions_angstrom": [[-4.143, 3.27, -12.903], [-0.385, 6.781, -12.758], [-2.488, 1.233, -12.48], [-6.175, 4.857, -12.24], [-4.935, 0.34, -11.804], [-1.234, 3.964, -11.84], [-3.953, 4.736, -10.769], [-0.405, 1.554, -10.816], [-5.723, 2.64, -10.829], [-2.124, 6.395, -10.744], [-7.22, 6.129, -10.098], [-3.117, 2.227, -10.038], [-2.514, 6.78, -7.832], [-3.775, 4.782, -7.83], [-6.307, 1.225, -7.825], [-1.276, 4.767, -7.82], [-6.273, 4.752, -7.822], [-5.052, 3.241, -7.823], [-1.242, 1.202, -7.818], [-7.557, 3.214, -7.833], [-5.032, 6.803, -7.825], [-2.5, 3.288, -7.805], [-3.797, 1.18, -7.813], [-0.021, 6.849, -7.797], [-6.298, 5.361, -6.904], [-1.271, 5.354, -6.896], [-2.52, 2.649, -6.9], [-6.306, 1.796, -6.895], [-1.259, 1.794, -6.896], [-3.784, 5.356, -6.898], [-3.787, 1.803, -6.899], [-5.049, 2.651, -6.9], [-2.528, 6.214, -6.896], [-7.564, 6.207, -6.896], [-7.559, 2.653, -6.896], [-5.04, 6.214, -6.902], [-2.525, 3.564, -5.665], [-7.558, 3.566, -5.668], [-5.039, 3.56, -5.67], [-6.296, 4.448, -5.667], [-2.521, 0.002, -5.665], [-1.265, 4.447, -5.664], [-5.042, -0.0, -5.666], [-3.785, 4.449, -5.668], [-7.558, 0.0, -5.668], [-6.297, 0.886, -5.667], [-3.784, 0.885, -5.667], [-1.263, 0.885, -5.666], [-2.523, 2.666, -4.404], [-0.004, 2.672, -4.405], [-2.522, 6.231, -4.403], [-5.043, 2.669, -4.407], [-5.038, 6.228, -4.405], [-7.555, 6.227, -4.405], [-6.294, 5.338, -4.406], [-1.262, 1.779, -4.408], [-3.784, 1.779, -4.405], [-3.779, 5.339, -4.403], [-1.265, 5.339, -4.404], [-6.302, 1.778, -4.405], [0.0, 0.0, -3.147], [-1.259, 4.451, -3.147], [0.0, 3.561, -3.147], [-1.259, 0.89, -3.147], [-5.036, 0.0, -3.147], [-6.294, 4.451, -3.147], [-5.036, 3.561, -3.147], [-6.294, 0.89, -3.147], [-2.518, 0.0, -3.147], [-3.777, 4.451, -3.147], [-2.518, 3.561, -3.147], [-3.777, 0.89, -3.147], [-6.294, 1.78, -1.888], [0.0, 6.231, -1.888], [-6.294, 5.341, -1.888], [0.0, 2.67, -1.888], [-3.777, 1.78, -1.888], [-5.036, 6.231, -1.888], [-3.777, 5.341, -1.888], [-5.036, 2.67, -1.888], [-1.259, 1.78, -1.888], [-2.518, 6.231, -1.888], [-1.259, 5.341, -1.888], [-2.518, 2.67, -1.888], [-5.036, 3.561, -0.629], [-6.294, 0.89, -0.629], [-5.036, 0.0, -0.629], [-6.294, 4.451, -0.629], [-2.518, 3.561, -0.629], [-3.777, 0.89, -0.629], [-2.518, 0.0, -0.629], [-3.777, 4.451, -0.629], [0.0, 3.561, -0.629], [-1.259, 0.89, -0.629], [0.0, 0.0, -0.629], [-1.259, 4.451, -0.629], [-3.777, 5.341, 0.629], [-5.036, 2.67, 0.629], [-3.777, 1.78, 0.629], [-5.036, 6.231, 0.629], [-1.259, 5.341, 0.629], [-2.518, 2.67, 0.629], [-1.259, 1.78, 0.629], [-2.518, 6.231, 0.629], [-6.294, 5.341, 0.629], [-7.553, 2.67, 0.629], [-6.294, 1.78, 0.629], [-7.553, 6.231, 0.629], [-2.518, 0.0, 1.888], [-3.777, 4.451, 1.888], [-2.518, 3.561, 1.888], [-3.777, 0.89, 1.888], [0.0, 0.0, 1.888], [-1.259, 4.451, 1.888], [0.0, 3.561, 1.888], [-1.259, 0.89, 1.888], [-5.036, 0.0, 1.888], [-6.294, 4.451, 1.888], [-5.036, 3.561, 1.888], [-6.294, 0.89, 1.888], [-1.259, 1.78, 3.147], [-2.518, 6.231, 3.147], [-1.259, 5.341, 3.147], [-2.518, 2.67, 3.147], [-6.294, 1.78, 3.147], [-7.553, 6.231, 3.147], [-6.294, 5.341, 3.147], [-7.553, 2.67, 3.147], [-3.777, 1.78, 3.147], [-5.036, 6.231, 3.147], [-3.777, 5.341, 3.147], [-5.036, 2.67, 3.147], [-6.298, 4.451, 4.404], [-6.296, 0.889, 4.407], [-1.258, 4.451, 4.405], [-3.781, 4.451, 4.405], [-5.041, 3.562, 4.404], [-2.519, 3.565, 4.405], [-7.554, 3.562, 4.402], [-3.777, 0.891, 4.41], [-5.036, -0.001, 4.409], [-2.515, 0.003, 4.408], [-1.254, 0.892, 4.406], [-7.552, -0.002, 4.405], [-3.78, 1.788, 5.666], [-6.299, 1.782, 5.663], [-1.258, 1.785, 5.662], [-6.296, 5.341, 5.659], [-3.777, 5.344, 5.662], [-7.554, 2.673, 5.659], [-2.515, 6.228, 5.664], [-7.552, 6.23, 5.662], [-5.042, 2.672, 5.662], [-1.256, 5.342, 5.662], [-5.039, 6.228, 5.668], [-2.518, 2.671, 5.661], [-3.782, 0.89, 6.919], [-6.295, 4.453, 6.918], [-3.774, 4.453, 6.919], [-1.262, 0.893, 6.916], [-6.302, 0.892, 6.918], [-1.257, 4.452, 6.919], [-2.521, 7.124, 6.919], [-5.035, 3.562, 6.919], [-7.553, 3.56, 6.92], [-7.558, 7.119, 6.916], [-2.515, 3.561, 6.918], [-5.043, 7.125, 6.92], [-3.776, 1.788, 8.178], [-7.552, 2.666, 8.18], [-6.292, 1.785, 8.178], [-5.037, 2.67, 8.179], [-2.516, 2.67, 8.178], [-1.261, 1.785, 8.179], [-6.296, 5.348, 8.179], [-5.036, 6.23, 8.178], [-7.556, 6.23, 8.181], [-1.262, 5.347, 8.179], [-2.52, 6.23, 8.181], [-3.778, 5.348, 8.181], [-6.295, 0.877, 9.41], [-5.032, 3.578, 9.408], [-1.256, 0.88, 9.413], [-7.553, 0.02, 9.41], [-7.554, 3.586, 9.41], [-3.779, 0.87, 9.408], [-5.038, 0.02, 9.412], [-2.526, 3.577, 9.41], [-6.29, 4.435, 9.412], [-1.267, 4.432, 9.412], [-2.516, 0.024, 9.415], [-3.778, 4.437, 9.409], [-3.793, 1.514, 10.31], [-0.002, 2.952, 10.321], [-6.273, 5.047, 10.327], [-2.502, 6.541, 10.335], [-1.248, 1.456, 10.345], [-6.298, 1.451, 10.341], [-1.291, 5.04, 10.332], [-5.03, 2.998, 10.335], [-5.048, 6.545, 10.332], [-7.554, 6.585, 10.352], [-3.782, 5.006, 10.342], [-2.53, 3.003, 10.342], [-7.538, 4.061, 12.566], [-3.417, 0.821, 12.626], [-0.968, 1.091, 13.284], [-2.69, 3.372, 13.344], [-4.92, 4.462, 13.36], [-6.686, 6.562, 13.299], [-1.86, 5.785, 14.38], [-5.71, 2.168, 14.332], [-4.469, 6.685, 14.767], [-0.606, 3.064, 15.006], [-2.709, 1.488, 15.293], [-6.502, 5.098, 15.434], [-7.533, 0.466, 16.183], [-3.83, 4.01, 16.128], [-4.905, 1.307, 16.808], [-1.165, 4.833, 16.886], [-3.026, 6.682, 17.122], [-6.686, 3.209, 17.241], [-1.921, 2.269, 17.909], [-5.634, 5.832, 17.986], [-4.526, 3.124, 18.771], [-0.865, 6.771, 18.65], [-2.649, 4.871, 19.087], [-6.386, 1.277, 19.012], [-7.572, 4.026, 19.712], [-3.726, 0.451, 19.772]]}}, {"contact_face": "(110)", "contact_strains_percent": [-3.6, -3.6], "area_angstrom2": 35.9, "formula": "C112H16Ir17Zr10", "electron_barrier_eV": 4.53, "hole_barrier_eV": 0.77, "interface_energy_J_per_m2": 1.52, "rough_electron_barriers_at_the_semiconductors_upper_and_lower_faces_from_the_field_in_its_middle_eV": [4.26, 4.8], "k_mesh": [6, 4, 1], "largest_force_eV_per_angstrom": 0.215, "relaxation_settled": true, "thickest_mixed_layer_angstrom": 0.0, "contact_atoms": 27, "contact_atoms_over_3.6_angstrom_from_the_semiconductors": 26, "structure_from_the_learned_potential": {"lattice_angstrom": [[5.035, 0.0, 0.0], [0.0, 7.121, 0.0], [-0.35, 1.438, 33.706]], "species": ["Zr", "Zr", "Ir", "Ir", "Ir", "Ir", "Zr", "Zr", "Ir", "H", "H", "H", "H", "H", "H", "H", "H", "C", "C", "C", "C", "C", "C", "C", "C", "C", "C", "C", "C", "C", "C", "C", "C", "C", "C", "C", "C", "C", "C", "C", "C", "C", "C", "C", "C", "C", "C", "C", "C", "C", "C", "C", "C", "C", "C", "C", "C", "C", "C", "C", "C", "C", "C", "C", "C", "C", "C", "C", "C", "C", "C", "C", "C", "C", "C", "C", "C", "C", "C", "C", "C", "C", "C", "C", "C", "C", "C", "C", "C", "C", "C", "C", "C", "C", "C", "C", "C", "C", "C", "C", "C", "C", "C", "C", "C", "C", "C", "C", "C", "C", "C", "C", "C", "C", "C", "C", "C", "C", "C", "C", "C", "C", "C", "C", "C", "C", "C", "C", "C", "H", "H", "H", "H", "H", "H", "H", "H", "Zr", "Zr", "Ir", "Ir", "Ir", "Ir", "Zr", "Zr", "Ir", "Ir", "Ir", "Ir", "Zr", "Zr", "Ir", "Ir", "Ir", "Ir"], "cartesian_positions_angstrom": [[1.663, 6.552, -13.11], [4.198, 1.273, -13.104], [2.932, 3.905, -12.664], [4.47, 5.677, -11.578], [1.381, 2.148, -11.564], [2.941, 0.36, -10.658], [1.676, 4.912, -10.5], [4.175, 2.905, -10.488], [0.425, 0.334, -10.07], [0.013, 6.816, -7.838], [1.252, 1.207, -7.831], [2.515, 3.245, -7.821], [3.778, 4.783, -7.824], [-0.004, 3.251, -7.817], [1.243, 4.751, -7.809], [2.518, 6.814, -7.806], [3.772, 1.186, -7.806], [1.256, 1.798, -6.899], [5.033, 6.217, -6.9], [2.515, 2.645, -6.895], [3.777, 5.368, -6.893], [2.517, 6.214, -6.89], [5.028, 2.643, -6.892], [1.254, 5.367, -6.888], [3.768, 1.792, -6.893], [5.036, 0.003, -5.666], [1.256, 4.448, -5.664], [2.512, 3.563, -5.667], [1.26, 0.884, -5.67], [3.771, 4.446, -5.67], [5.032, 3.567, -5.669], [2.52, 0.003, -5.661], [3.778, 0.886, -5.663], [1.258, 5.343, -4.402], [5.034, 6.232, -4.405], [5.033, 2.673, -4.406], [1.256, 1.78, -4.409], [2.517, 2.669, -4.402], [2.518, 6.231, -4.402], [3.777, 5.34, -4.406], [3.777, 1.781, -4.404], [0.0, 0.0, -3.147], [3.777, 4.451, -3.147], [0.0, 3.561, -3.147], [3.777, 0.89, -3.147], [2.518, 0.0, -3.147], [1.259, 4.451, -3.147], [2.518, 3.561, -3.147], [1.259, 0.89, -3.147], [1.259, 1.78, -1.888], [0.0, 6.231, -1.888], [1.259, 5.341, -1.888], [0.0, 2.67, -1.888], [3.777, 1.78, -1.888], [2.518, 6.231, -1.888], [3.777, 5.341, -1.888], [2.518, 2.67, -1.888], [2.518, 3.561, -0.629], [1.259, 0.89, -0.629], [2.518, 0.0, -0.629], [1.259, 4.451, -0.629], [0.0, 3.561, -0.629], [3.777, 0.89, -0.629], [0.0, 0.0, -0.629], [3.777, 4.451, -0.629], [3.777, 5.341, 0.629], [2.518, 2.67, 0.629], [3.777, 1.78, 0.629], [2.518, 6.231, 0.629], [1.259, 5.341, 0.629], [0.0, 2.67, 0.629], [1.259, 1.78, 0.629], [0.0, 6.231, 0.629], [0.0, 0.0, 1.888], [3.777, 4.451, 1.888], [0.0, 3.561, 1.888], [3.777, 0.89, 1.888], [2.518, 0.0, 1.888], [1.259, 4.451, 1.888], [2.518, 3.561, 1.888], [1.259, 0.89, 1.888], [1.259, 1.78, 3.147], [0.0, 6.231, 3.147], [1.259, 5.341, 3.147], [0.0, 2.67, 3.147], [3.777, 1.78, 3.147], [2.518, 6.231, 3.147], [3.777, 5.341, 3.147], [2.518, 2.67, 3.147], [-0.002, 3.561, 4.408], [2.518, 3.564, 4.406], [2.516, 0.003, 4.402], [-0.003, 0.005, 4.399], [1.258, 4.449, 4.403], [3.776, 4.454, 4.407], [1.257, 0.892, 4.406], [3.773, 0.894, 4.406], [-0.0, 2.671, 5.667], [1.259, 5.345, 5.658], [2.514, 2.673, 5.663], [2.516, 6.235, 5.66], [3.774, 1.786, 5.664], [1.258, 1.781, 5.664], [3.776, 5.348, 5.664], [0.001, 6.235, 5.658], [3.777, 0.894, 6.923], [1.256, 4.454, 6.918], [2.519, 0.003, 6.92], [1.256, 0.89, 6.923], [3.774, 4.452, 6.922], [2.514, 3.563, 6.922], [-0.003, 0.001, 6.918], [-0.002, 3.56, 6.921], [1.258, 1.782, 8.184], [-0.004, 2.667, 8.181], [2.515, 6.234, 8.18], [1.26, 5.348, 8.179], [3.769, 1.788, 8.18], [3.774, 5.349, 8.184], [2.513, 2.67, 8.18], [-0.0, 6.229, 8.177], [1.261, 4.431, 9.398], [3.775, 4.424, 9.404], [2.519, 0.026, 9.405], [0.004, 3.581, 9.41], [0.002, 0.026, 9.4], [2.514, 3.58, 9.416], [3.779, 0.878, 9.41], [1.26, 0.876, 9.416], [3.772, 5.064, 10.317], [1.279, 5.025, 10.33], [0.023, 2.976, 10.329], [2.534, 6.543, 10.331], [2.502, 2.97, 10.33], [1.251, 1.475, 10.334], [5.02, 6.541, 10.325], [3.78, 1.461, 10.336], [3.834, 4.38, 12.745], [1.319, 6.342, 12.758], [0.046, 1.803, 13.09], [1.629, 3.574, 13.744], [3.542, 7.124, 13.756], [0.066, 5.345, 14.905], [3.824, 2.73, 15.378], [1.339, 0.853, 15.379], [2.583, 5.345, 15.559], [1.066, 3.599, 16.625], [4.095, 7.098, 16.62], [2.579, 1.786, 17.659], [3.841, 4.439, 17.992], [1.312, 6.257, 17.993], [0.062, 1.786, 18.288], [3.569, 7.127, 19.35], [1.589, 3.561, 19.355], [0.065, 5.35, 20.382]]}, "structure_relaxed_in_r2scan": {"lattice_angstrom": [[5.035, 0.0, 0.0], [0.0, 7.121, 0.0], [-0.384, 1.428, 33.968]], "species": ["Zr", "Zr", "Ir", "Ir", "Ir", "Ir", "Zr", "Zr", "Ir", "H", "H", "H", "H", "H", "H", "H", "H", "C", "C", "C", "C", "C", "C", "C", "C", "C", "C", "C", "C", "C", "C", "C", "C", "C", "C", "C", "C", "C", "C", "C", "C", "C", "C", "C", "C", "C", "C", "C", "C", "C", "C", "C", "C", "C", "C", "C", "C", "C", "C", "C", "C", "C", "C", "C", "C", "C", "C", "C", "C", "C", "C", "C", "C", "C", "C", "C", "C", "C", "C", "C", "C", "C", "C", "C", "C", "C", "C", "C", "C", "C", "C", "C", "C", "C", "C", "C", "C", "C", "C", "C", "C", "C", "C", "C", "C", "C", "C", "C", "C", "C", "C", "C", "C", "C", "C", "C", "C", "C", "C", "C", "C", "C", "C", "C", "C", "C", "C", "C", "C", "H", "H", "H", "H", "H", "H", "H", "H", "Zr", "Zr", "Ir", "Ir", "Ir", "Ir", "Zr", "Zr", "Ir", "Ir", "Ir", "Ir", "Zr", "Zr", "Ir", "Ir", "Ir", "Ir"], "cartesian_positions_angstrom": [[1.705, 6.593, -13.321], [4.217, 1.278, -13.322], [2.962, 3.936, -12.884], [4.497, 5.651, -11.764], [1.428, 2.218, -11.769], [2.961, 0.373, -10.892], [1.717, 4.952, -10.689], [4.204, 2.915, -10.689], [0.445, 0.379, -10.378], [0.004, 6.8, -7.819], [1.252, 1.209, -7.815], [2.512, 3.24, -7.815], [3.782, 4.783, -7.82], [0.015, 3.24, -7.821], [1.252, 4.776, -7.823], [2.514, 6.809, -7.816], [3.788, 1.205, -7.817], [1.26, 1.796, -6.891], [5.036, 6.215, -6.892], [2.517, 2.647, -6.89], [3.778, 5.365, -6.891], [2.518, 6.218, -6.896], [5.039, 2.646, -6.892], [1.259, 5.367, -6.891], [3.779, 1.796, -6.896], [5.034, 0.007, -5.664], [1.26, 4.445, -5.668], [2.52, 3.564, -5.665], [1.261, 0.886, -5.661], [3.779, 4.446, -5.667], [5.036, 3.561, -5.666], [2.52, 0.004, -5.663], [3.775, 0.891, -5.665], [1.258, 5.343, -4.405], [5.036, 6.235, -4.406], [5.037, 2.666, -4.402], [1.261, 1.778, -4.404], [2.518, 2.668, -4.404], [2.518, 6.233, -4.405], [3.777, 5.342, -4.405], [3.777, 1.778, -4.404], [0.0, 0.0, -3.147], [3.777, 4.451, -3.147], [0.0, 3.561, -3.147], [3.777, 0.89, -3.147], [2.518, 0.0, -3.147], [1.259, 4.451, -3.147], [2.518, 3.561, -3.147], [1.259, 0.89, -3.147], [1.259, 1.78, -1.888], [0.0, 6.231, -1.888], [1.259, 5.341, -1.888], [0.0, 2.67, -1.888], [3.777, 1.78, -1.888], [2.518, 6.231, -1.888], [3.777, 5.341, -1.888], [2.518, 2.67, -1.888], [2.518, 3.561, -0.629], [1.259, 0.89, -0.629], [2.518, 0.0, -0.629], [1.259, 4.451, -0.629], [0.0, 3.561, -0.629], [3.777, 0.89, -0.629], [0.0, 0.0, -0.629], [3.777, 4.451, -0.629], [3.777, 5.341, 0.629], [2.518, 2.67, 0.629], [3.777, 1.78, 0.629], [2.518, 6.231, 0.629], [1.259, 5.341, 0.629], [0.0, 2.67, 0.629], [1.259, 1.78, 0.629], [0.0, 6.231, 0.629], [0.0, 0.0, 1.888], [3.777, 4.451, 1.888], [0.0, 3.561, 1.888], [3.777, 0.89, 1.888], [2.518, 0.0, 1.888], [1.259, 4.451, 1.888], [2.518, 3.561, 1.888], [1.259, 0.89, 1.888], [1.259, 1.78, 3.147], [0.0, 6.231, 3.147], [1.259, 5.341, 3.147], [0.0, 2.67, 3.147], [3.777, 1.78, 3.147], [2.518, 6.231, 3.147], [3.777, 5.341, 3.147], [2.518, 2.67, 3.147], [-0.003, 3.559, 4.406], [2.516, 3.557, 4.408], [2.519, -0.002, 4.407], [0.001, 0.0, 4.406], [1.257, 4.448, 4.403], [3.773, 4.449, 4.405], [1.261, 0.89, 4.405], [3.776, 0.89, 4.406], [0.001, 2.669, 5.664], [1.258, 5.34, 5.66], [2.519, 2.667, 5.666], [2.517, 6.231, 5.668], [3.778, 1.778, 5.665], [1.259, 1.778, 5.665], [3.776, 5.339, 5.664], [-0.001, 6.232, 5.668], [3.774, 0.891, 6.924], [1.26, 4.451, 6.92], [2.517, 0.001, 6.925], [1.256, 0.887, 6.922], [3.78, 4.448, 6.923], [2.52, 3.558, 6.923], [-0.004, -0.0, 6.926], [0.003, 3.555, 6.924], [1.26, 1.78, 8.181], [0.001, 2.663, 8.185], [2.518, 6.229, 8.187], [1.261, 5.342, 8.185], [3.776, 1.783, 8.184], [3.776, 5.345, 8.186], [2.517, 2.667, 8.185], [0.001, 6.226, 8.188], [1.258, 4.43, 9.41], [3.778, 4.425, 9.412], [2.521, 0.028, 9.41], [0.003, 3.577, 9.414], [0.0, 0.024, 9.41], [2.515, 3.578, 9.417], [3.78, 0.878, 9.42], [1.259, 0.875, 9.417], [3.777, 5.05, 10.33], [1.26, 5.007, 10.347], [0.016, 2.98, 10.334], [2.54, 6.561, 10.342], [2.502, 2.984, 10.337], [1.256, 1.462, 10.342], [5.017, 6.562, 10.344], [3.781, 1.45, 10.352], [3.796, 4.371, 12.799], [1.362, 6.363, 12.801], [0.053, 1.809, 13.062], [1.6, 3.569, 13.808], [3.552, 7.169, 13.815], [0.06, 5.369, 14.909], [3.825, 2.703, 15.389], [1.324, 0.911, 15.392], [2.578, 5.364, 15.604], [1.051, 3.62, 16.647], [4.099, 7.108, 16.65], [2.578, 1.806, 17.694], [3.839, 4.451, 18.02], [1.315, 6.276, 18.021], [0.06, 1.802, 18.309], [3.573, 7.164, 19.412], [1.58, 3.564, 19.413], [0.059, 5.364, 20.401]]}}], "notes_on_the_results": {"notes": ["at hole barriers under 0.59 eV the Fermi level is inside r²SCAN's own valence band, whose holes may hold the barrier up", "the search could add or remove atoms at the chemical potentials given, as if from a reservoir, and the interface energy includes what that gained; had the two crystals been their only source, with pure elements left over, the same cells would give 1.80 J/m², or less if those elements reacted in turn"]}, "run_times": ["structure search with the learned potential PET-MAD, 3 runs (155 to 248 atoms): 861 to 1,609 s each on 16 vCPUs (AMD EPYC, Intel Xeon).", "r²SCAN relaxation in our DFT code, 3 runs (155 to 248 atoms): 377 to 744 s each on 16 vCPUs (Intel Xeon).", "r²SCAN single point in our DFT code, 3 runs (155 to 248 atoms): 770 to 1,864 s each on 16 vCPUs (Intel Xeon)."]}